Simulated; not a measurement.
{"formula": "Mg3(BO3)2", "space_group": "Pnnm", "property": "point defect", "of": {"defect": "O vacancy", "site": ["O", "8h", 0.2019, 0.7044, 0.3609]}, "method": {"name": "DD-RSH-CAM supercell at one k-point, with the atoms held where r²SCAN left them after a search in PBEsol, and corrected for its size", "program": "VASP 6.6.1, with our DFT code for the band gap and the permittivities, and pydefect 0.10.1 for the correction", "known_error": "Seven anion vacancies' levels were 0.2 eV from measured ones on average."}, "notes": ["The remaining notes are on the crystal's structure and ground state.", "The gap in r²SCAN is typically 20 to 30% too narrow, by our tests."], "structure": {"cell": {"a": 4.499, "b": 5.39, "c": 8.411}, "sites": [["Mg", "2a", 0, 0, 0], ["Mg", "4f", 0, 0.5, 0.1867], ["B", "4g", 0.4539, 0.2555, 0], ["O", "4g", 0.2508, 0.6793, 0], ["O", "8h", 0.2019, 0.7044, 0.3609]], "relaxed_in": "r²SCAN", "starting_structure": "a measured one from the Crystallography Open Database"}, "values": {"host_band_gap_eV": 9.7, "stable_charges": [2, 0, -1, -2], "transition_levels": [{"charges": "+2/0", "above_valence_band_eV": 5.68, "below_conduction_band_eV": 4.02}, {"charges": "0/-1", "above_valence_band_eV": 8.13, "below_conduction_band_eV": 1.57}, {"charges": "-1/-2", "above_valence_band_eV": 8.21, "below_conduction_band_eV": 1.49}]}, "ground_state": {"method": "r²SCAN", "program": "our DFT code", "energy_above_hull_meV_per_atom": 0, "magnetic_order": "none"}, "notes_on_the_results": {"notes": ["Charges from +2 to −2 were calculated, in a supercell of 88 atoms whose images lie 10.0 Å apart. There, at one mean-value k-point, away from Γ, VASP relaxed ten defect structures with PBEsol, and then, with r²SCAN, the best at each charge that the defect held. A relaxation stops, often at its first step in the second functional, once it is predicted to gain under 4 meV more in the first or 8 meV in the second, and that gain is counted. One that runs out of steps may have up to 50 meV left. The size correction (after Kumagai and Oba) uses a static permittivity of 7.0 to 7.4 by axis. Of two sites it is on the one that is lowest at a charge of +2, by 0.57 eV in PBEsol. Its other charges were started only there, and on another site its levels may differ.", "VASP then ran DD-RSH-CAM on five of the defect's structures and on the perfect cell, with the atoms held. Those are the states that were stable in r²SCAN or might become so, and the hybrid hasn't tested any other charge. The valence-band top is the perfect cell's highest level, moved by r²SCAN's step from its k-point to the true top, and the gap of 9.7 eV is DD-RSH-CAM's by our DFT code. DD-RSH-CAM's share of exact exchange falls from 100% at short range to 36% at long range, which is the inverse of the crystal's electronic permittivity, and is half way between at 0.3 Å.", "As the Fermi level rises through the gap, the defect's charge goes from +2 to 0, then −1, then −2. (+2/0) lies 5.68 eV above the valence-band top and 4.02 eV below the conduction-band bottom. It takes more than one electron at once (negative U), and there the charge +1 lies 0.20 eV higher. (0/−1) lies 8.13 eV above the valence-band top and 1.57 eV below the conduction-band bottom. (−1/−2) lies 8.21 eV above the valence-band top and 1.49 eV below the conduction-band bottom.", "Counting from the valence-band top, the study from r²SCAN's energies, in HSE06's gap of 7.3 eV, has (+2/0) at 3.78 eV; (0/−1) at 6.24 eV; (−1/−2) at 6.45 eV. That puts (+2/0) 3.49 eV, (0/−1) 1.03 eV and (−1/−2) 0.82 eV below HSE06's conduction-band bottom.", "At a charge of +2, its nearest B (at first 1.39 Å away) moves about 0.5 Å outwards. At a charge of 0, its nearest B (at first 1.39 Å away) moves about 0.15 Å inwards. At a charge of −1, with one unpaired electron and 50% of the atoms' spin on two B, its nearest B (at first 1.39 Å away) moves about 0.05 Å outwards. At a charge of −2, its nearest B (at first 1.39 Å away) moves by under 0.05 Å on average.", "The charge −1 is stable by only 0.04 eV, which is within this method's error, so it may not be stable at all. In the study in r²SCAN, the last electron at a charge of −1 and −2 is bound hardly more deeply, if at all, than one that traps itself in the perfect crystal, which gains perhaps 1.39 eV with its self-interaction avoided. So it may belong or pass to the host, and those charges may not be stable. In our tests on nine oxides of Zn, Cd or main-group metals, DD-RSH-CAM's gap was always wider than the measured one, by 0.7 eV on average. So this gap may be too wide, and levels may lie nearer one edge or both than is given."]}, "run_times": {"this_property": ["Our DFT code, r²SCAN DFPT permittivity and Born charges with their ground state (22 atoms, 48 k-points, further k-points of its own for the field's response): 13 s on 16 vCPUs (AMD EPYC).", "Our DFT code, RPA@r²SCAN dielectric matrix at one q-point with its ground state (22 atoms, 4 k-points, 851 empty bands, 150 eV screening cutoff): 34 s on 16 vCPUs (AMD EPYC).", "Our DFT code, DD-RSH-CAM single point (22 atoms, 32 k-points): 39 s on 16 vCPUs (AMD EPYC).", "Our DFT code, DD-RSH-CAM's screened stand-in single point with band energies (22 atoms, 32 k-points, bands at 1 k-point): 47 s on 16 vCPUs (AMD EPYC).", "Our DFT code, r²SCAN single point (22 atoms, 48 k-points): 7 s on 4 vCPUs (AMD EPYC).", "Our DFT code, HSE06 single point with band energies (22 atoms, 32 k-points, bands at 1 k-point): 38 s on 16 vCPUs (AMD EPYC).", "Our DFT code, r²SCAN single point with band energies (22 atoms, 108 k-points, bands at 4 k-points): 11 s on 4 vCPUs (AMD EPYC).", "Our DFT code, r²SCAN DFPT Γ-point phonons, permittivity and Born charges with their ground state (22 atoms, 48 k-points, further k-points of its own for the field's response): 25 s on 16 vCPUs (AMD EPYC).", "pydefect, finite-size charge corrections, 17 runs: 2 to 3 s each on 4 vCPUs (AMD EPYC), summing to 38 s.", "Its runs, timed or not, include those on the perfect crystal, and the semilocal search for the defect's structures."]}}